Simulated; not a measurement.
{"formula": "MnS2", "space_group": "Pa-3", "property": "relaxed structure and ground state", "method": {"name": "optB86b-vdW", "program": "VASP 6.6.1", "in_general": "The crystal is relaxed with density functional theory in VASP, a plane-wave PAW code, using optB86b-vdW, a nonlocal van der Waals functional, with spin. DFT starts from a learned potential's guess (PET-MAD or PET-OMat) where that lies near the starting structure, and from the starting structure too where the guess goes far. A few collinear magnetic orders are tried wherever a moment survives, and the relaxation keeps the starting symmetry unless such an order lowers it. All this is at 0 K, for perfectly ordered crystals, without zero-point energy, spin–orbit coupling or a Hubbard U. VASP gives the energies, forces and stresses, and our own optimiser moves the atoms and the cell, with the stress corrected for the finite cutoff.", "caveats": ["This functional's exchange is a GGA's, which makes a magnetic insulator's gap far too narrow, or closes it. In our test rev-vdW-DF2 gave NiCl₂ 1.0 eV, where HSE06 gave 4.2.", "The ground state's runs didn't search the filling of the open d or f shell, so a state of lower energy, perhaps with a gap, may have been missed."]}, "notes": ["This functional's exchange is a GGA's, which makes a magnetic insulator's gap far too narrow, or closes it. In our test rev-vdW-DF2 gave NiCl₂ 1.0 eV, where HSE06 gave 4.2."], "values": {"volume_Å3_per_atom": 13.86, "density_g_per_cm3": 4.76, "formation_energy_eV_per_atom": -0.583, "band_gap_eV": 0.0, "magnetic_order": "ferromagnetic", "net_spin_moment_μB_per_formula_unit": 1.0, "largest_atomic_spin_moment_μB": 1.05}, "structure": {"cell": {"a": 5.499}, "sites": [["Mn", "4a", 0, 0, 0], ["S", "8c", 0.3802, 0.3802, 0.3802]], "relaxed_in": "optB86b-vdW", "starting_structure": "a measured one from the Crystallography Open Database", "before_relaxation": {"space_group": "Pa-3", "cell": {"a": 6.097}, "sites": [["Mn", "4a", 0, 0, 0], ["S", "8c", 0.4012, 0.4012, 0.4012]]}}, "measured": ["The calculation began from the structure of COD 9008044 (Zeitschrift fur Kristallographie 89 182 1934)."], "notes_on_the_results": {"notes": ["Relaxed MnS₂: space group Pa-3, 12 atoms in the primitive cell, 13.86 Å³ per atom, 4.76 g/cm³", "Neighbours: Mn has 6 S at 2.29 Å [MnS₆ octahedron, angles 85 to 95°]. S has 1 S at 2.28 Å and 3 Mn at 2.29 Å. The shortest Mn–Mn distance is 3.89 Å.", "Formation energy: −0.583 eV per atom, from antiferromagnetic γ-Mn (space group I4/mmm, not its usual form) and orthorhombic S₈ (space group Fddd).", "Magnetism: ferromagnetic, with a net moment of 1.00 μB per formula unit (μ₀M = 0.281 T). The moments within atomic spheres, whose radii are about 0.4 of each atom's shortest bond and so grow with it, are Mn 1.05, S −0.06 μB.", "This is the lowest state found from 18 collinear starts. On the structure relaxed from parallel spins, rougher runs with fewer k-points give the states these energies in meV per Mn, by the share of Mn–Mn pairs that are opposed: parallel, 0; 2/3 at 3.89 Å and none at 5.50 Å, +8.5; 1/4 at 3.89 Å and half at 5.50 Å, +9.2; 1/3 at 3.89 Å and 1/3 at 5.50 Å, +10.4. With each relaxed and with the full k-points, the best other state lies 5.7 meV per Mn higher. The list leaves out further states, from +10.9 up.", "The Mn ions lie on a symmetry axis with their d level partly filled, and no run started from a Jahn–Teller distortion that alternates from ion to ion. So optB86b-vdW could have missed a gap that needs such a distortion, or an order of the orbitals or charges.", "Band gap (optB86b-vdW): none, as the valence and conduction bands overlap, by at least 0.17 eV. The density of states at the Fermi level, averaged over about 0.1 eV, is 0.20 per eV per atom. Its spin polarisation is 93%, in favour of the minority spin. It isn't a half-metal: the majority spin has a gap of 0.44 eV, but the Fermi level lies 0.23 eV above it."]}, "run_times": {"this_calculation": ["The learned potential PET-OMat, first guess at the structure, which DFT may not use (12 atoms): 10 s on 4 vCPUs (Intel Xeon).", "VASP, optB86b-vdW single point, 12 runs (12 atoms): from 42 s (3×3×3 k-mesh, spin-polarised, light settings) to 16 min (128 k-points, spin-polarised, light settings) on 16 vCPUs, summing to 39 min.", "VASP, optB86b-vdW single point, 16 runs (spin-polarised): from 2.4 min (24 atoms, 64 k-points, light settings) to 36 min (48 atoms, 108 k-points) on 32 vCPUs, summing to 2.1 h.", "The learned potential PET-OMat, finite-difference Hessian to precondition DFT's relaxation, 9 runs: from 8 s (12 atoms) to 14 s (48 atoms) on 4 vCPUs (Intel Xeon), summing to 1.7 min.", "VASP, optB86b-vdW relaxation, 3 runs (12 atoms, spin-polarised): from 2.2 min (128 k-points, 3 steps) to 13 min (5×5×5 k-mesh, 12 steps) on 16 vCPUs, summing to 22 min.", "VASP, optB86b-vdW relaxation, 6 runs (spin-polarised): from 9.5 min (24 atoms, 48 k-points, 3 steps) to 31 min (48 atoms, 32 k-points, 4 steps) on 32 vCPUs, summing to 1.7 h.", "VASP, optB86b-vdW single point with band energies (12 atoms, 432 k-points, bands at 241 k-points, spin-polarised): 7.6 min on 16 vCPUs (Intel Xeon).", "Together these used 139 vCPU-hours."]}}